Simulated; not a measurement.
{"formula": "Zr5RuRh4", "space_group": "P4/mmm", "property": "Bader charges", "method": {"name": "r²SCAN, with Bader's analysis of the density", "program": "our DFT code", "known_error": "In our tests on over 100 crystals, our DFT code's and VASP's mean charges of an element differed by 0.01 e in the median, and by about 0.3 e at most, in perchlorates, where our DFT code's match a calculation with all the electrons."}, "notes": ["A Bader charge is not an oxidation state: in a salt it's usually smaller, and in an alloy it also counts how the atoms share the space.", "Our own script averages the atoms' charges, and gives any maximum of the density on a bond between two like atoms of a non-metal or metalloid to those atoms.", "Electrons between the atoms, as in an electride, count as an atom's unless the density has a maximum there."], "structure": {"cell": {"a": 3.254, "c": 16.61}, "sites": [["Zr", "1a", 0, 0, 0], ["Zr", "2g", 0, 0, 0.2006], ["Zr", "2g", 0, 0, 0.4013], ["Ru", "1d", 0.5, 0.5, 0.5], ["Rh", "2h", 0.5, 0.5, 0.1012], ["Rh", "2h", 0.5, 0.5, 0.3017]], "relaxed_in": "r²SCAN", "starting_structure": "a calculated one from the Alexandria database"}, "values": {"mean_charges_e": {"Zr": 1.57, "Ru": -1.57, "Rh": -1.57}, "mean_basin_volumes_Å3": {"Zr": 13.5, "Ru": 21.8, "Rh": 21.7}}, "ground_state": {"method": "r²SCAN", "program": "our DFT code", "energy_above_hull_meV_per_atom": 62, "magnetic_order": "none"}, "run_times": {"this_property": ["Our DFT code, r²SCAN single point with Bader charges (10 atoms, 484 k-points): 38 s on 4 vCPUs (Intel Xeon)."]}}